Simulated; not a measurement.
{"formula": "NdN", "space_group": "Fm-3m", "property": "relaxed structure and ground state", "method": {"name": "r²SCAN-L", "program": "VASP 6.6.1", "in_general": "The crystal is relaxed with density functional theory in VASP, a plane-wave PAW code, using r²SCAN-L, a meta-GGA functional that takes the density's Laplacian in place of the orbitals' kinetic energy, with spin. DFT starts from a learned potential's guess (PET-MAD or PET-OMat) where that lies near the starting structure, and from the starting structure too where the guess goes far. A few collinear magnetic orders are tried wherever a moment survives, and the relaxation keeps the starting symmetry unless such an order lowers it. All this is at 0 K, for perfectly ordered crystals, without zero-point energy, spin–orbit coupling, a Hubbard U or long-range dispersion forces. VASP gives the energies, forces and stresses, and our own optimiser moves the atoms and the cell, with the stress corrected for the finite cutoff. With moments it converges badly in VASP at these settings. In our tests on 16 small magnets a tenth of its runs failed, and only four crystals had a result after four or more hours on 16 CPUs. Four elements that it doesn't take here converged in it to energies that seem too low by over 0.1 eV per atom, and a compound could do the same.", "caveats": ["Holding 4f in the core can leave false steps in formation energy against La and Lu, which keep it in the valence. We haven't measured them in r²SCAN-L. A frozen 4f shell overstates the lanthanides' contraction. In our r²SCAN tests against measured cells, insulators' volumes were typically 2% too large with Pr or Nd and 1 to 2% too small with Dy to Tm, against 0.5% too large with Y, La or Lu.", "In our tests this functional took one or more elements, which it isn't run on, to energies that seem too low by over 0.1 eV per atom. A compound could do the same.", "Our PAW files hold the 4f electrons of Nd in the core, as those of a trivalent ion, so its 4f moments and levels are left out unless a method treats that shell by name."]}, "notes": ["Nd is calculated as trivalent, with its 4f electrons held in the core, so their moment and levels are left out.", "Holding 4f in the core can leave false steps in formation energy against La and Lu, which keep it in the valence. We haven't measured them in r²SCAN-L. A frozen 4f shell overstates the lanthanides' contraction. In our r²SCAN tests against measured cells, insulators' volumes were typically 2% too large with Pr or Nd and 1 to 2% too small with Dy to Tm, against 0.5% too large with Y, La or Lu."], "structure": {"cell": {"a": 5.153}, "sites": [["Nd", "4a", 0, 0, 0], ["N", "4b", 0.5, 0.5, 0.5]], "relaxed_in": "r²SCAN-L", "starting_structure": "a measured one from the Crystallography Open Database", "before_relaxation": {"space_group": "Fm-3m", "cell": {"a": 5.132}, "sites": [["Nd", "4a", 0, 0, 0], ["N", "4b", 0.5, 0.5, 0.5]]}}, "values": {"volume_Å3_per_atom": 17.1, "density_g_per_cm3": 7.68, "formation_energy_eV_per_atom": -1.525, "band_gap_eV": 0.0, "magnetic_order_without_4f_moments": "none"}, "measured": ["Measured at an unlisted temperature: a = 5.132 Å (Monatshefte für Chemie 111, 945, 1980; COD 1537963). The relaxed volume is 1.2% larger."], "notes_on_the_results": {"notes": ["Relaxed NdN: space group Fm-3m, 2 atoms in the primitive cell, 17.10 Å³ per atom, 7.68 g/cm³", "Neighbours: Nd has 6 N at 2.58 Å and 12 Nd at 3.64 Å [NdN₆ octahedron]. N has 6 Nd at 2.58 Å.", "Formation energy: −1.525 eV per atom, from double hcp Nd (space group P6_3/mmc) and N₂ molecules.", "Magnetism: no moments. No lower state came from starting with parallel spins. Nd's 4f moment is left out, since its 4f electrons are held in the core.", "Band gap (r²SCAN-L): none, or under 0.05 eV, as the valence and conduction bands touch or nearly do. They are at most 0.04 eV apart, and the search goes no further. The density of states at the Fermi level, averaged over about 0.1 eV, is under 0.02 per eV per atom."]}, "run_times": {"this_calculation": ["VASP, r²SCAN-L single point, 4 runs (2 atoms): from 22 s (11×11×11 k-mesh, light settings) to 93 s (12×12×12 k-mesh) on 4 vCPUs, summing to 3.2 min.", "The learned potential PET-OMat, finite-difference Hessian to precondition DFT's relaxation, 2 runs (2 atoms): 11 s each on 4 vCPUs (AMD EPYC).", "VASP, r²SCAN-L relaxation, 2 runs (2 atoms, 3 steps): 2.0 min (7×7×7 k-mesh) and 2.3 min (15×15×15 k-mesh) on 4 vCPUs (AMD EPYC).", "VASP, r²SCAN-L single point with band energies (2 atoms, 11×11×11 k-mesh, bands at 467 k-points): 3.1 min on 4 vCPUs (AMD EPYC).", "Together these used 44 vCPU-minutes."]}}